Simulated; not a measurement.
{"formula": "Pt12Zn3Ga", "space_group": "P4/mmm", "property": "electric field gradients and quadrupole couplings", "method": {"name": "r²SCAN", "program": "dft", "known_error": "These runs use's own PAW data, which differ from the ground state's."}, "notes": ["The gradients are for atoms at rest. Vzz is the tensor's principal value of largest size. A coupling is the size of eQVzz/h, for the isotope's tabulated quadrupole moment Q (Stone, IAEA, INDC(NDS)-0833, 2021). A site's number counts its element's sites in the structure's order.", "Spin–orbit coupling is left out, which can move the gradients at and beside Pt. In our tests it moved some heavy elements' by next to nothing, and Bi's in Bi₂Se₃ by over half."], "caution": "Some of these results are doubtful; see the notes after them.", "structure": {"cell": {"a": 3.9, "c": 15.584}, "sites": [["Pt", "1a", 0, 0, 0], ["Pt", "1b", 0, 0, 0.5], ["Pt", "2g", 0, 0, 0.25], ["Pt", "4i", 0, 0.5, 0.1249], ["Pt", "4i", 0, 0.5, 0.3748], ["Zn", "1c", 0.5, 0.5, 0], ["Zn", "2h", 0.5, 0.5, 0.2495], ["Ga", "1d", 0.5, 0.5, 0.5]], "relaxed_in": "r²SCAN", "starting_structure": "a calculated one from the Alexandria database"}, "values": {"sites": {"Pt1": {"Vzz_1e21_V_per_m2": -8.27, "asymmetry": 0.0, "Vzz_axis": "along c"}, "Pt2": {"Vzz_1e21_V_per_m2": -12.2, "asymmetry": 0.0, "Vzz_axis": "along c"}, "Pt3": {"Vzz_1e21_V_per_m2": -8.06, "asymmetry": 0.0, "Vzz_axis": "along c"}, "Pt4": {"Vzz_1e21_V_per_m2": -7.85, "asymmetry": 0.08, "Vzz_axis": "at right angles to c"}, "Pt5": {"Vzz_1e21_V_per_m2": -10.4, "asymmetry": 0.07, "Vzz_axis": "at right angles to c"}, "Zn1": {"Vzz_1e21_V_per_m2": 0.06, "asymmetry": 0.0, "isotope": "67Zn", "quadrupole_coupling_size_MHz": 0.188, "highest_NQR_line_MHz": 0.056}, "Zn2": {"Vzz_1e21_V_per_m2": 0.13, "asymmetry": 0.0, "isotope": "67Zn", "quadrupole_coupling_size_MHz": 0.381, "highest_NQR_line_MHz": 0.114}, "Ga": {"Vzz_1e21_V_per_m2": -0.24, "asymmetry": 0.0, "isotope": "69Ga", "quadrupole_coupling_size_MHz": 1.01, "highest_NQR_line_MHz": 0.506}}}, "ground_state": {"method": "r²SCAN", "program": "dft", "energy_above_hull_meV_per_atom": 8, "magnetic_order": "none"}, "notes_on_the_results": {"notes": ["By Löwdin's projections in the DFT code, Pt1's d orbitals hold 9.05 electrons, and dxy + dx²−y² − (dxz + dyz)/2 − dz² is +0.11, with z along the axis of Vzz; Pt2's d orbitals hold 8.96 electrons, and dxy + dx²−y² − (dxz + dyz)/2 − dz² is +0.05, with z along the axis of Vzz; Pt5's d orbitals hold 9.00 electrons, and dxy + dx²−y² − (dxz + dyz)/2 − dz² is +0.09, with z along the axis of Vzz. These counts move charge from anions to cations, so they compare only between sites with like neighbours, and to about 0.03 electron. A positive imbalance makes Vzz more positive, but uneven p orbitals, which aren't counted, often outweigh it.", "The gradient at Pt1, Pt2, Pt3, Pt4 and Pt5 is what is left of large parts that cancel.", "At Zn1, Zn2 and Ga, a coarser mesh of k-points may change the gradient by up to a quarter, or by 0.04 × 10²¹ V/m² where it is small.", "We haven't compared a gradient at Pt1, Pt2, Pt3, Pt4 and Pt5 with measurement, so the known error doesn't cover it."]}, "run_times": {"this_property": ["r²SCAN single point with electric field gradients (16 atoms, 768 k-points): 78 s on 4 vCPUs (Intel Xeon).", "r²SCAN single point with electric field gradients on a coarser k-mesh as a check (16 atoms, 392 k-points): 42 s on 4 vCPUs (Intel Xeon).", "r²SCAN single point (16 atoms, 864 k-points): 47 s on 16 vCPUs (Intel Xeon).", "Together these used 21 vCPU-minutes."]}}